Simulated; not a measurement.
{"series": "Fluorite oxides with 4 Al on cation sites and 4 Ta on cation sites, in a cell of 32 formula units, stress-free", "what_changes": "the host", "about": "These values are gathered from the members' own records, and the series may have further members that aren't given here. A pair of members is compared in the methods that have both. The methods disagree on it if two put it in opposite orders, each by more than any stated margin, and it's otherwise too close to tell if one is within that margin. Signs are counted likewise. A percentage is null where the mean size is within the margin. Agreement between methods doesn't show that they're right.", "quantities": [{"quantity": "the monoclinic (P2₁/c) phase's energy over the polar phase's, in meV per formula unit", "methods_and_checks": ["DFT, from structures that the learned potential PET-MAD proposed. Each semilocal functional has its own relaxations, and any other method is a single point on those of r²SCAN+rVV10. The nearest checks against measurements follow, for r²SCAN+rVV10. The tetragonal phase's energy over the monoclinic's at 0 K, against the heats of that change in hot HfO2 and ZrO2: 28% too high on 2 values (mark 30%); the change is 98% off. This missed our marks. Whether the dopants with which one lab found a high remanent polarisation (Y, La, Sr, Ba, Nd, Sm and Er) favour polar over monoclinic HfO2, at 6.25%, more than those with a low one (Al, Ga, In, Mg, Co and Ni): 42 of 42 pairs go the right way. This met our marks. The order within either group wasn't tested. Which way HfO2's phases move with more Y, Sr, Ba, Mg or Ce, against experiment: 5 of 6 go the right way. This met our marks. The wrong one is Mg's."], "members": [{"member": "Hf0.5Zr0.5O2", "r²SCAN+rVV10": -47.9, "r²SCAN": -55.9, "PBEsol": -63.1, "LDA": -55.4, "HSE06": -66.8}, {"member": "HfO2", "note": "The polar phase isn't kept in r²SCAN.", "r²SCAN+rVV10": -56.0, "PBEsol": -69.3, "LDA": -62.7, "HSE06": -71.1}, {"member": "ZrO2", "r²SCAN+rVV10": -43.1, "r²SCAN": -51.4, "PBEsol": -58.9, "LDA": -52.2, "HSE06": -61.9}], "agreement": {"margin": 2.0, "all methods": {"on_each_member's_sign": {"agree": 3, "disagree": 0}, "on_each_pair's_order": {"agree": 3, "disagree": 0}}, "PBEsol against r²SCAN+rVV10": {"on_each_member's_sign": {"agree": 3, "disagree": 0}, "on_each_pair's_order": {"agree": 3, "disagree": 0}, "mean_difference": -14.8, "mean_absolute_difference_as_percent_of_the_mean_size": 30.1, "mean_absolute_difference_in_changes_between_members_as_percent_of_their_mean_size": 19.4}, "LDA against r²SCAN+rVV10": {"on_each_member's_sign": {"agree": 3, "disagree": 0}, "on_each_pair's_order": {"agree": 3, "disagree": 0}, "mean_difference": -7.77, "mean_absolute_difference_as_percent_of_the_mean_size": 15.9, "mean_absolute_difference_in_changes_between_members_as_percent_of_their_mean_size": 18.6}, "HSE06 against r²SCAN+rVV10": {"on_each_member's_sign": {"agree": 3, "disagree": 0}, "on_each_pair's_order": {"agree": 3, "disagree": 0}, "mean_difference": -17.6, "mean_absolute_difference_as_percent_of_the_mean_size": 35.9, "mean_absolute_difference_in_changes_between_members_as_percent_of_their_mean_size": 29.5}, "r²SCAN against r²SCAN+rVV10": {"on_each_member's_sign": {"agree": 2, "disagree": 0}, "on_each_pair's_order": {"agree": 1, "disagree": 0}, "mean_difference": -8.15, "mean_absolute_difference_as_percent_of_the_mean_size": 17.9, "mean_absolute_difference_in_changes_between_members_as_percent_of_their_mean_size": 6.2}}}, {"quantity": "the tetragonal (P4₂/nmc) phase's energy over the polar phase's, in meV per formula unit", "methods_and_checks": ["DFT, from structures that the learned potential PET-MAD proposed. Each semilocal functional has its own relaxations, and any other method is a single point on those of r²SCAN+rVV10. The nearest checks against measurements follow, for r²SCAN+rVV10. The tetragonal phase's energy over the monoclinic's at 0 K, against the heats of that change in hot HfO2 and ZrO2: 28% too high on 2 values (mark 30%); the change is 98% off. This missed our marks. Whether the dopants with which one lab found a high remanent polarisation (Y, La, Sr, Ba, Nd, Sm and Er) favour polar over monoclinic HfO2, at 6.25%, more than those with a low one (Al, Ga, In, Mg, Co and Ni): 42 of 42 pairs go the right way. This met our marks. The order within either group wasn't tested. Which way HfO2's phases move with more Y, Sr, Ba, Mg or Ce, against experiment: 5 of 6 go the right way. This met our marks. The wrong one is Mg's."], "members": [{"member": "Hf0.5Zr0.5O2", "note": "Its own record lists a doubt. The cell that is listed as tetragonal is so only on average. It has distorted with the cell's own period, and only 33% of the Hf and Zr that could have eight bonds keep them. An undistorted tetragonal phase would lie higher.", "r²SCAN+rVV10": -7.0, "r²SCAN": -7.7, "PBEsol": -8.1, "LDA": -7.4, "HSE06": -8.4}, {"member": "HfO2", "note": "The polar phase isn't kept in r²SCAN. Its own record lists a doubt. The cell that is listed as tetragonal is so only on average. It has distorted with the cell's own period, and only 29% of the Hf and Zr that could have eight bonds keep them. An undistorted tetragonal phase would lie higher.", "r²SCAN+rVV10": 2.3, "PBEsol": -0.5, "LDA": 2.9, "HSE06": -1.9}, {"member": "ZrO2", "note": "Its own record lists a doubt. The cell that is listed as tetragonal is so only on average. It has distorted with the cell's own period, and only 50% of the Hf and Zr that could have eight bonds keep them. An undistorted tetragonal phase would lie higher. In r²SCAN, the tetragonal phase relaxed to a structure nearer to the Pbcn phase.", "r²SCAN+rVV10": -22.7, "PBEsol": -17.7, "LDA": -25.3, "HSE06": -17.8}], "agreement": {"margin": 2.0, "all methods": {"on_each_member's_sign": {"agree": 2, "disagree": 0, "too_close_to_tell": 1}, "on_each_pair's_order": {"agree": 3, "disagree": 0}}, "PBEsol against r²SCAN+rVV10": {"on_each_member's_sign": {"agree": 2, "disagree": 0, "too_close_to_tell": 1}, "on_each_pair's_order": {"agree": 3, "disagree": 0}, "mean_difference": 0.367, "mean_absolute_difference_as_percent_of_the_mean_size": 27.8, "mean_absolute_difference_in_changes_between_members_as_percent_of_their_mean_size": 31.2}, "LDA against r²SCAN+rVV10": {"on_each_member's_sign": {"agree": 3, "disagree": 0}, "on_each_pair's_order": {"agree": 3, "disagree": 0}, "mean_difference": -0.8, "mean_absolute_difference_as_percent_of_the_mean_size": 11.3, "mean_absolute_difference_in_changes_between_members_as_percent_of_their_mean_size": 12.8}, "HSE06 against r²SCAN+rVV10": {"on_each_member's_sign": {"agree": 2, "disagree": 0, "too_close_to_tell": 1}, "on_each_pair's_order": {"agree": 3, "disagree": 0}, "mean_difference": -0.233, "mean_absolute_difference_as_percent_of_the_mean_size": 32.8, "mean_absolute_difference_in_changes_between_members_as_percent_of_their_mean_size": 36.4}}}, {"quantity": "the polar phase's gap, in eV", "methods_and_checks": ["DFT, from structures that the learned potential PET-MAD proposed. Each semilocal functional has its own relaxations, and any other method is a single point on those of r²SCAN+rVV10. The gap counts a defect's level. The nearest checks against measurements follow. The HSE06 gap, against a film of Hf0.5Zr0.5O2: 6% too high on 1 value (mark 10%). This met our marks."], "members": [{"member": "Hf0.5Zr0.5O2", "r²SCAN+rVV10": 4.09, "r²SCAN": 4.2, "PBEsol": 3.6, "LDA": 3.53, "HSE06": 5.24}, {"member": "HfO2", "note": "The polar phase isn't kept in r²SCAN.", "r²SCAN+rVV10": 4.15, "PBEsol": 3.65, "LDA": 3.56, "HSE06": 5.31}, {"member": "ZrO2", "r²SCAN+rVV10": 4.07, "r²SCAN": 4.12, "PBEsol": 3.57, "LDA": 3.49, "HSE06": 5.2}], "agreement": {"margin": 0.03, "all methods": {"on_each_member's_sign": {"agree": 3, "disagree": 0}, "on_each_pair's_order": {"agree": 1, "disagree": 0, "too_close_to_tell": 2}}, "PBEsol against r²SCAN+rVV10": {"on_each_member's_sign": {"agree": 3, "disagree": 0}, "on_each_pair's_order": {"agree": 2, "disagree": 0, "too_close_to_tell": 1}, "mean_difference": -0.497, "mean_absolute_difference_as_percent_of_the_mean_size": 12.1, "mean_absolute_difference_in_changes_between_members_as_percent_of_their_mean_size": 12.5}, "LDA against r²SCAN+rVV10": {"on_each_member's_sign": {"agree": 3, "disagree": 0}, "on_each_pair's_order": {"agree": 1, "disagree": 0, "too_close_to_tell": 2}, "mean_difference": -0.577, "mean_absolute_difference_as_percent_of_the_mean_size": 14.1, "mean_absolute_difference_in_changes_between_members_as_percent_of_their_mean_size": 37.5}, "HSE06 against r²SCAN+rVV10": {"on_each_member's_sign": {"agree": 3, "disagree": 0}, "on_each_pair's_order": {"agree": 2, "disagree": 0, "too_close_to_tell": 1}, "mean_difference": 1.15, "mean_absolute_difference_as_percent_of_the_mean_size": 27.9, "mean_absolute_difference_in_changes_between_members_as_percent_of_their_mean_size": 37.5}, "r²SCAN against r²SCAN+rVV10": {"on_each_member's_sign": {"agree": 2, "disagree": 0}, "on_each_pair's_order": {"agree": 0, "disagree": 0, "too_close_to_tell": 1}, "mean_difference": 0.08, "mean_absolute_difference_as_percent_of_the_mean_size": 2.0, "mean_absolute_difference_in_changes_between_members_as_percent_of_their_mean_size": null}}}, {"quantity": "the barrier to uniform reversal across the cation planes, in meV per formula unit", "methods_and_checks": ["DFT, from structures that the learned potential PET-MAD proposed. Each semilocal functional has its own relaxations, and any other method is a single point on those of r²SCAN+rVV10. A barrier is its top over the starting state, so it leaves out the larger climb from any lower structure on the way. Barriers have no measured values. The nearest checks against measurements follow, for r²SCAN+rVV10. The steepest slope of a uniform reversal's energy against its polarisation, on the route where it's least, against the coercive fields along c of (111) HfO2 films with Ce, Y or Zr: 7.7 times as large on 5 values (mark 50%). This missed our marks. Films switch by nuclei and moving walls."], "members": [{"member": "Hf0.5Zr0.5O2", "note": "Its own record lists a doubt. In r²SCAN, the reversed state of the route across the cation planes relaxed to a structure nearer to the Pbcn phase.", "r²SCAN+rVV10": 151.3, "PBEsol": 142.7, "LDA": 130.5, "HSE06": 188.5}, {"member": "HfO2", "note": "The polar phase isn't kept in r²SCAN.", "r²SCAN+rVV10": 161.0, "PBEsol": 154.2, "LDA": 141.9, "HSE06": 196.7}, {"member": "ZrO2", "note": "No value, as the reversed state relaxed to a structure nearer to the tetragonal phase."}], "agreement": {"margin": 2.0, "all methods": {"on_each_member's_sign": {"agree": 2, "disagree": 0}, "on_each_pair's_order": {"agree": 1, "disagree": 0}}, "PBEsol against r²SCAN+rVV10": {"on_each_member's_sign": {"agree": 2, "disagree": 0}, "on_each_pair's_order": {"agree": 1, "disagree": 0}, "mean_difference": -7.7, "mean_absolute_difference_as_percent_of_the_mean_size": 4.9, "mean_absolute_difference_in_changes_between_members_as_percent_of_their_mean_size": 18.6}, "LDA against r²SCAN+rVV10": {"on_each_member's_sign": {"agree": 2, "disagree": 0}, "on_each_pair's_order": {"agree": 1, "disagree": 0}, "mean_difference": -20.0, "mean_absolute_difference_as_percent_of_the_mean_size": 12.8, "mean_absolute_difference_in_changes_between_members_as_percent_of_their_mean_size": 17.5}, "HSE06 against r²SCAN+rVV10": {"on_each_member's_sign": {"agree": 2, "disagree": 0}, "on_each_pair's_order": {"agree": 1, "disagree": 0}, "mean_difference": 36.4, "mean_absolute_difference_as_percent_of_the_mean_size": 23.3, "mean_absolute_difference_in_changes_between_members_as_percent_of_their_mean_size": 15.5}}}, {"quantity": "the barrier on the lowest free path found, in meV per formula unit", "methods_and_checks": ["DFT, from structures that the learned potential PET-MAD proposed. Each semilocal functional has its own relaxations, and any other method is a single point on those of r²SCAN+rVV10. A barrier is its top over the starting state, so it leaves out the larger climb from any lower structure on the way. On a free path the rows of atoms needn't reverse in step, so its barrier depends on the cell's size. The main method is r²SCAN+rVV10. The other methods have only the saddle that is highest in the main one. Barriers have no measured values. The nearest checks against measurements follow, for r²SCAN+rVV10. The steepest slope of a uniform reversal's energy against its polarisation, on the route where it's least, against the coercive fields along c of (111) HfO2 films with Ce, Y or Zr: 7.7 times as large on 5 values (mark 50%). This missed our marks. Films switch by nuclei and moving walls."], "members": [{"member": "Hf0.5Zr0.5O2", "note": "Not every route had a reversed state to search towards. Its own record lists a doubt. In LDA no saddle was found near the free path's top, so it has no value there. The structure found as the free path's top lies no higher than an end of its path in HSE06 (-4.3 meV per formula unit), so it's no top there, and isn't given as a barrier. The free path's top lies at 0.31 eV a cell in PET-MAD and 0.62 in r²SCAN+rVV10, where an atom has moved 0.17 Å from the path. So the search is a poor guide here, and it wasn't tested that this saddle still joins the two states.", "r²SCAN+rVV10": 19.3, "r²SCAN": 6.9, "PBEsol": 23.4}, {"member": "HfO2", "note": "The polar phase isn't kept in r²SCAN. Its own record lists a doubt. In PET-MAD the free path passes through a structure 21 meV per formula unit below both polar states. The barrier that is given counts from the start, and the climb out of that structure is larger.", "r²SCAN+rVV10": 15.7, "PBEsol": 18.2, "LDA": 23.9, "HSE06": 11.5}, {"member": "ZrO2", "note": "Not every route had a reversed state to search towards. Its own record lists a doubt. In r²SCAN no saddle was found near the free path's top, so it has no value there. The structure found as the free path's top lies no higher than an end of its path in LDA (6.1 meV per formula unit) and HSE06 (-2.0 meV per formula unit), so it's no top there, and isn't given as a barrier.", "r²SCAN+rVV10": 3.5, "PBEsol": 6.6}], "agreement": {"margin": 2.0, "all methods": {"on_each_member's_sign": {"agree": 3, "disagree": 0}, "on_each_pair's_order": {"agree": 3, "disagree": 0}}, "PBEsol against r²SCAN+rVV10": {"on_each_member's_sign": {"agree": 3, "disagree": 0}, "on_each_pair's_order": {"agree": 3, "disagree": 0}, "mean_difference": 3.23, "mean_absolute_difference_as_percent_of_the_mean_size": 25.2, "mean_absolute_difference_in_changes_between_members_as_percent_of_their_mean_size": 10.1}}}, {"quantity": "the polarisation that reverses across the cation planes, in μC/cm²", "methods_and_checks": ["DFT, from structures that the learned potential PET-MAD proposed. Each semilocal functional has its own relaxations, and any other method is a single point on those of r²SCAN+rVV10. The nearest checks against measurements follow, for r²SCAN+rVV10. The polarisation by the tetragonal route, against spontaneous ones inferred from Y-doped HfO2 films: 12% off on 3 values (mark 20%). This met our marks. That polarisation, against √3 times the remanent one of (111) HfO2 films with Ce, Y or Zr: 2.1 times as large on 5 values (mark 20%); the changes are 46% off; 2 of 2 go the right way. This missed our marks. A remanent value counts only the part of a film that is polar and switches."], "members": [{"member": "Hf0.5Zr0.5O2", "note": "Its own record lists a doubt. In r²SCAN, the reversed state of the route across the cation planes relaxed to a structure nearer to the Pbcn phase.", "r²SCAN+rVV10": 83.3, "PBEsol": 80.6, "LDA": 77.4}, {"member": "HfO2", "note": "The polar phase isn't kept in r²SCAN.", "r²SCAN+rVV10": 83.1, "PBEsol": 81.0, "LDA": 77.4}, {"member": "ZrO2", "note": "No value, as the reversed state relaxed to a structure nearer to the tetragonal phase."}], "agreement": {"margin": 0.3, "all methods": {"on_each_member's_sign": {"agree": 2, "disagree": 0}, "on_each_pair's_order": {"agree": 0, "disagree": 0, "too_close_to_tell": 1}}, "PBEsol against r²SCAN+rVV10": {"on_each_member's_sign": {"agree": 2, "disagree": 0}, "on_each_pair's_order": {"agree": 0, "disagree": 0, "too_close_to_tell": 1}, "mean_difference": -2.4, "mean_absolute_difference_as_percent_of_the_mean_size": 2.9, "mean_absolute_difference_in_changes_between_members_as_percent_of_their_mean_size": null}, "LDA against r²SCAN+rVV10": {"on_each_member's_sign": {"agree": 2, "disagree": 0}, "on_each_pair's_order": {"agree": 0, "disagree": 0, "too_close_to_tell": 1}, "mean_difference": -5.8, "mean_absolute_difference_as_percent_of_the_mean_size": 7.0, "mean_absolute_difference_in_changes_between_members_as_percent_of_their_mean_size": null}}}]}